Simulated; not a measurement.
{"formula": "VRh3Ge2", "space_group": "Imma", "property": "relaxed structure and formation energy", "method": {"name": "r²SCAN", "program": "dft", "known_error": "On magnetic metals in our tests, it missed measured formation enthalpies by 0.08 eV per atom and volumes by 2% on average. Its competing phases and elements may have used any of our builds. Put on one zero, their energies agreed within 0.13 meV per atom in nine of ten, but about one magnetic run in fifty ended in another state."}, "notes": ["A learned potential took the relaxation's first steps, and DFT finished it. No distortion of lower symmetry was looked for, except any that an order of spins or orbitals brings, so the crystal may be unstable against one.", "The hull is built from a list of measured and predicted phases of these elements, in the same method. Most of those were relaxed by a learned potential and then loosely by DFT, which in a few left the potential's cell as it was.", "In our tests the cohesive energies of 22 transition metals missed by 0.4 eV per atom on average, and a compound carries its elements' errors in proportion.", "The states at the Fermi level are averaged over about 0.1 eV.", "A label such as Rh1 counts that element's sites, in the structure's order.", "The formation energy is relative to bcc V, fcc Rh and diamond Ge.", "Our list of phases has no other structure of this formula, so none was compared."], "caution": "Some of these results are doubtful; see the notes after them.", "structure": {"cell": {"a": 4.013, "b": 6.852, "c": 12.139}, "sites": [["V", "4e", 0, 0.25, 0.1849], ["Rh", "4a", 0, 0, 0], ["Rh", "8h", 0, 0.0348, 0.6679], ["Ge", "4e", 0, 0.25, 0.4613], ["Ge", "4e", 0, 0.25, 0.8451]], "relaxed_in": "r²SCAN", "before_relaxation": {"source": "a calculated one from the Alexandria database", "space_group": "Imma", "cell": {"a": 3.974, "b": 6.912, "c": 12.424}, "sites": [["V", "4e", 0, 0.25, 0.1881], ["Rh", "4a", 0, 0, 0], ["Rh", "8h", 0, 0.0297, 0.6707], ["Ge", "4e", 0, 0.25, 0.4584], ["Ge", "4e", 0, 0.25, 0.8475]]}}, "values": {"formation_energy_eV_per_atom": -0.474, "energy_above_hull_meV_per_atom": 69, "cohesive_energy_eV_per_atom": 5.27, "band_gap_eV": 0.0, "states_at_fermi_level_per_eV_per_atom": 0.34, "unenhanced_sommerfeld_coefficient_mJ_per_K2_per_mol_of_atoms": 0.8, "density_g_per_cm3": 10.05, "volume_Å3_per_atom": 13.91, "magnetic_order": "antiferromagnetic", "kind_of_order_is_decided_in_this_method": true, "net_moment_μB_per_formula_unit": 0.0, "dimensions_of_bonding": 3, "is_polar": false, "nearest_neighbours_Å": {"Rh–Ge": 2.49, "V–V": 2.55}, "neighbours": {"V": "2 V at 2.55 Å, 8 Rh (2 at 2.65, 4 at 2.81 and 2 at 2.82 Å) and 2 Ge at 2.68 Å [cuboctahedron]", "Rh1": "6 Ge (2 at 2.54 and 4 at 2.68 Å), 2 V at 2.82 Å and 4 Rh at 2.87 Å [cuboctahedron]", "Rh2": "5 Ge at 2.49 to 2.91 Å, 3 V (1 at 2.65 and 2 at 2.81 Å) and 5 Rh (2 at 2.83, 2 at 2.87 and 1 at 2.95 Å)", "Ge1": "8 Rh (2 at 2.50, 4 at 2.68 and 2 at 2.91 Å) and 2 V at 2.68 Å", "Ge2": "8 Rh (4 at 2.49, 2 at 2.54 and 2 at 2.61 Å) [cube]"}, "shortest_distances_of_other_pairs_Å": {"Ge–Ge": 3.06}, "lowest_mixture_of_other_formulas": [{"formula": "Rh2VGe", "space_group": "I4/mmm", "share_of_atoms": 0.667, "formation_energy_eV_per_atom": -0.535, "structure_is_by_analogy": true}, {"formula": "RhGe", "space_group": "Pnma", "share_of_atoms": 0.333, "formation_energy_eV_per_atom": -0.558, "structure_is_from": "the Materials Project"}], "energy_above_that_mixture_meV_per_atom": 69}, "notes_on_the_results": {"notes": ["Only some starts reach its moments, and DFT often gives such a metal moments that the real one lacks, so this one's may not be real."]}, "run_times": {"relaxation_and_ground_state": ["The learned potential PET-OMat, first guess at the structure, which DFT may not use (12 atoms): 10 s on 4 vCPUs (Intel Xeon).", "r²SCAN single point, 13 runs (12 atoms): from 9 s (240 k-points, light settings) to 36 s (192 k-points, spin-polarised, light settings) on 4 vCPUs (AMD EPYC), summing to 4.7 min.", "r²SCAN single point, 14 runs (spin-polarised): from 10 s (24 atoms, 96 k-points, light settings) to 75 s (24 atoms, 384 k-points) on 16 vCPUs, summing to 6.7 min.", "r²SCAN relaxation, 8 runs (spin-polarised): from 23 s (12 atoms, 240 k-points, 7 steps) to 1.7 min (24 atoms, 5×5×5 k-mesh, 6 steps) on 16 vCPUs (AMD EPYC), summing to 5.9 min.", "r²SCAN single point with band energies (24 atoms, 384 k-points, bands at 147 k-points, spin-polarised): 70 s on 16 vCPUs (AMD EPYC).", "Together these used 4.0 vCPU-hours."]}}